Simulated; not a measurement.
{"formula": "KCaCrCl6", "space_group": "P-31c", "property": "effective masses", "method": {"name": "r²SCAN+U+rVV10 without spin–orbit coupling or phonons, as the bare bands' conductivity masses, averaged over each edge's carriers at 300 K", "program": "The DFT code and BoltzTraP2 26.3.1"}, "notes": ["A carrier's mass is the harmonic mean over directions.", "The distance to the next band is the least at one k-point, among the states within 0.1 eV of the edge.", "A density-of-states mass is that of one band with both spins which would hold as many carriers.", "The moments are held in their order, which a real crystal may have lost at 300 K. Another order, even of nearly the same energy, can halve or double a heavy mass.", "These masses can depend strongly on the U, and with the same U two codes differed by a quarter in one of our tests. Real carriers in such a crystal may hop as small polarons, which are left out.", "Coordinates of k are in the reciprocal axes of the conventional cell.", "The remaining notes are on the crystal's structure and ground state.", "In our tests on five chlorides and bromides, the gap in r²SCAN with a U was up to 1.5 eV too narrow.", "r²SCAN+U+rVV10 can choose the wrong magnetic order, or give one to a crystal that really has none."], "caution": "Some of these results are doubtful; see the notes after them.", "structure": {"cell": {"a": 6.688, "c": 12.854}, "sites": [["K", "2b", 0, 0, 0], ["Ca", "2c", "1/3", "2/3", 0.25], ["Cr", "2d", "2/3", "1/3", 0.25], ["Cl", "12i", 0.0398, 0.3871, 0.642]], "relaxed_in": "r²SCAN+U+rVV10 (U = 1 eV on Cr)", "starting_structure": "a calculated one from the Alexandria database"}, "values": {"electron_mass_mₑ": 33, "electron_masses_by_direction_mₑ": {"in the ab plane": 28, "along c": 49}, "electron_density_of_states_mass_mₑ": 18, "effective_density_of_conduction_states_at_300_K_per_cm3": 1.9e+21, "conduction_bottom_at": "M", "distance_to_the_next_conduction_band_of_its_spin_eV": 0.0, "distance_to_the_conduction_bottom_of_the_other_spin_eV": 1.31, "hole_mass_mₑ": 8.3, "hole_masses_by_direction_mₑ": {"in the ab plane": 9.6, "along c": 6.6}, "hole_density_of_states_mass_mₑ": 9.0, "effective_density_of_valence_states_at_300_K_per_cm3": 6.8e+20, "valence_top_at": "near k = (0.59, −0.27, 0.44)", "distance_to_the_next_valence_band_of_its_spin_eV": 0.0, "distance_to_the_valence_top_of_the_other_spin_eV": 0.27}, "ground_state": {"method": "r²SCAN+U+rVV10", "program": "dft", "energy_above_hull_meV_per_atom": 28, "magnetic_order": "ferromagnetic", "kind_of_order_is_decided_in_this_method": false}, "notes_on_the_results": {"notes": ["The conduction band comes within 0.02 eV of its bottom at a point near k = (0.59, −0.27, 0.44) too.", "The remaining notes are on the crystal's structure and ground state.", "The magnetic order is undecided, since the lowest states are too close to rank with confidence."], "on_the_method": {"known_error": "We have no test on magnets or on bands as narrow as its electrons' and holes', whose masses depend strongly on the functional and the U, and whose real carriers often hop as small polarons."}}, "run_times": {"this_property": ["r²SCAN+U+rVV10 single point with band energies, 5 runs (18 atoms, 108 k-points, spin-polarised): from 16 s (bands at 24 k-points) to 92 s (bands at 99 k-points) on 16 vCPUs (Intel Xeon), summing to 4.6 min.", "BoltzTraP2, band interpolation and Boltzmann transport (18 atoms, 22 bands, 87 irreducible k-points): 7 s on 4 vCPUs (AMD EPYC).", "Together these used 75 vCPU-minutes."]}}